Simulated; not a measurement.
{"formula": "AgGaO2", "space_group": "R-3m", "property": "lattice thermal conductivity", "of": {"temperature_K": 300}, "method": {"name": "the phonons' Boltzmann equation with three-phonon, four-phonon and isotope scattering, and wave-like tunnelling between branches, on forces from r²SCAN", "program": "The DFT code, phono3py 4.13 and FourPhonon 1.3, with our own scripts for the force constants", "known_error": "In our test of r²SCAN near 300 K on 44 crystals that are bonded in three dimensions, it lay typically 13% above single crystals' measured values and 50% above polycrystals', and one in ten was off by a factor of 2."}, "notes": ["The crystal is taken as perfectly ordered, and any mixing of its elements on one kind of site, as in a solid solution, would usually lower the conductivity, and greatly if their masses differ widely.", "The conductivity is a mean over directions, for the perfect lattice as it is at 0 K, whether or not that survives to this temperature.", "The force constants were fitted to the forces in 108 randomly displaced supercells, with Born charges found by perturbation theory with r²SCAN.", "The strongest bonds set the cubic forces' share, which says little of a loosely held atom.", "The carriers' medians are weighted by the heat that each mode carries, and that of the free path needn't be the product of the other two. These medians follow whichever modes still carry the heat, so more scattering can raise them.", "Branches are counted from the lowest at each wavevector.", "The phonons' mesh has 3,969 wavevectors, and a listed mode's share of the heat is that of all its equivalent wavevectors together. The modes nearest Γ also stand for the longer waves that the mesh misses, so their shares, and those of the lowest frequencies, depend on the mesh.", "Tunnelling between branches is in the conductivity, and is left out of the shares of the heat and of the medians. Tunnelling isn't calculated again for any figure in grains, with one isotope or without four-phonon scattering.", "The grains' walls are taken to scatter every phonon.", "Wavevectors q are in the reciprocal axes of the conventional cell.", "The remaining notes are on the crystal's structure and ground state.", "r²SCAN puts Cu's and Ag's filled d levels too high, so such a compound's gap is typically 0.8 to 1.5 eV too narrow, and can close."], "structure": {"cell": {"a": 2.984, "c": 18.626}, "sites": [["Ag", "3a", 0, 0, 0], ["Ga", "3b", 0, 0, 0.5], ["O", "6c", 0, 0, 0.1128]], "relaxed_in": "r²SCAN", "starting_structure": "a calculated one from the Open Quantum Materials Database"}, "values": {"conductivity_W_per_m_K": 23, "conductivity_by_axis_W_per_m_K": {"a": 20, "b": 20, "c": 29}, "isotopically_pure_conductivity_W_per_m_K": 24, "conductivity_in_100_nm_grains_W_per_m_K": 15, "lattice_thermal_diffusivity_mm2_per_s": 8.4, "isochoric_heat_capacity_MJ_per_m3_K": 2.75, "heat_carriers": {"median_free_path_nm": 43, "median_speed_km_per_s": 3.6, "median_lifetime_ps": 12, "percent_of_heat_capacity_that_carries_half_the_heat": 3.0}, "frequency_below_which_heat_is_carried_cm-1": {"50%": 94, "90%": 225}, "percent_of_heat_by_frequency_cm-1": {"0 to 50": 25, "50 to 100": 30, "100 to 150": 22, "150 to 200": 11, "200 to 250": 5, "250 to 300": 3, "300 to 350": 1, "over 350": 4}, "percent_of_heat_by_branch": {"1": 13, "2": 20, "3": 23, "4": 16, "5": 19, "6": 5, "7 to 12": 4}, "modes_that_carry_the_most_heat": [{"branch": 3, "at": "q = (0, 1/21, 1/3)", "equivalent_wavevectors": 6, "frequency_cm-1": 49, "speed_km_per_s": 7.0, "lifetime_ps": 62, "percent_of_heat": 2.7}, {"branch": 3, "at": "q = (1/21, 0, 1/3)", "equivalent_wavevectors": 6, "frequency_cm-1": 49, "speed_km_per_s": 6.9, "lifetime_ps": 55, "percent_of_heat": 2.3}, {"branch": 3, "at": "q = (0, 0, 1/3)", "equivalent_wavevectors": 2, "frequency_cm-1": 47, "speed_km_per_s": 7.8, "lifetime_ps": 95, "percent_of_heat": 2.1}, {"branch": 1, "at": "q = (1/21, 0, 0)", "equivalent_wavevectors": 6, "frequency_cm-1": 8, "speed_km_per_s": 1.5, "lifetime_ps": 540, "percent_of_heat": 1.2}, {"branch": 2, "at": "q = (1/21, 1/21, 1/3)", "equivalent_wavevectors": 12, "frequency_cm-1": 44, "speed_km_per_s": 4.8, "lifetime_ps": 31, "percent_of_heat": 1.1}, {"branch": 5, "at": "q = (1/21, 0, 2/3)", "equivalent_wavevectors": 6, "frequency_cm-1": 94, "speed_km_per_s": 7.1, "lifetime_ps": 27, "percent_of_heat": 1.0}, {"branch": 5, "at": "q = (0, 1/21, 2/3)", "equivalent_wavevectors": 6, "frequency_cm-1": 93, "speed_km_per_s": 7.2, "lifetime_ps": 26, "percent_of_heat": 0.9}, {"branch": 2, "at": "q = (1/21, 2/21, 1/3)", "equivalent_wavevectors": 12, "frequency_cm-1": 50, "speed_km_per_s": 4.5, "lifetime_ps": 34, "percent_of_heat": 0.9}], "heat_capacity_weighted_anharmonic_linewidth_percent_of_frequency": 1.5, "cubic_forces_at_classical_thermal_displacements_percent_of_harmonic": 17, "four_phonon_percent_of_heat_carrying_phonons_scattering": 14, "tunnelling_percent_of_conductivity": 1}, "ground_state": {"method": "r²SCAN", "program": "dft", "energy_above_hull_meV_per_atom": 0, "magnetic_order": "none"}, "notes_on_the_results": {"notes": ["The conductivity would be 32% higher without four-phonon scattering, and 2% lower in the relaxation-time approximation. The rise without four-phonon scattering is more than those collisions' share suggests, partly since it rests on modes with little other scattering, which are sampled coarsely.", "Our own correction for the longest sound waves, which phono3py's mesh samples poorly, gives 6% of the conductivity.", "A separate calculation of its harmonic spectrum, by frozen waves, found no imaginary mode at its own wavevectors."]}, "run_times": {"this_property": ["Drawing of randomly displaced supercells: 1 s on 4 vCPUs (Intel Xeon).", "r²SCAN single point, 8 runs (32 atoms): from 7 s (24 k-points) to 41 s (60 k-points) on 16 vCPUs, summing to 3.0 min.", "r²SCAN single point, 104 runs: from 8 s (16 atoms, 3×3×3 k-mesh) to 50 s (28 atoms, 24 k-points) on 4 vCPUs, summing to 41 min.", "r²SCAN DFPT permittivity and Born charges with their ground state (4 atoms, 432 k-points, 576-point k-mesh for the field's response in a reduced basis): 63 s on 4 vCPUs (AMD EPYC).", "phono3py and FourPhonon, phonon Boltzmann transport with three-phonon scattering and randomly sampled four-phonon processes, after a fit of force constants to given forces (4 atoms, 3,969 three-phonon q-points): 5.3 min on 16 vCPUs (AMD EPYC).", "Together these used 5.0 vCPU-hours."]}}